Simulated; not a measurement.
{"formula": "Ir3Zn2Ga2", "space_group": "R-3m", "property": "orbital make-up of the electronic states", "method": {"name": "r²SCAN, with Löwdin's projections of the states", "program": "our DFT code", "known_error": "In our tests on 61 crystals, our DFT code and VASP agreed within 0.05 eV on a centre and 1 point on a share nine times in ten, but another choice of orbitals often changes a share by 10 to 60% of itself, and typically moves a centre by 0.1 eV, or by 0.3 for an early metal's d and 0.7 for a metal's p."}, "notes": ["Our DFT code projects the states on free atoms' orbitals, made orthogonal by Löwdin's method, and our own script averages over energy, so counts and shares are approximate.", "A shell's centre is the mean energy of the middle 80% of its filled states, over all its element's atoms, and its marks are the means around their 10% and 90% points. Its count includes its share of the bonds, so a formally empty shell has one too.", "In our tests against measurement (in arXiv:1505.05245 and arXiv:2007.11150), r²SCAN put the d states of Zn and Cd 1.6 to 3.2 eV too high.", "Energies are from the Fermi level, and states are counted down to −12 eV, or −17 for Zn 3d, Ga 4s and Ga 4p. A shell may have gaps between its marks, so its centre is a mean and needn't be a level. Weight in a distant band can pull a mark far out, and the centre too.", "Densities of states are of both spins, and are converged to about 5%, except beside narrow peaks and in dips. Those at the Fermi level are averaged over about 0.1 eV, so beside a steep edge they take in its tail.", "The rest of the states lies in shells that aren't named, such as most elements' outer s, or in no orbital, as between the atoms. Most metals' empty p shells aren't projected on, so their neighbours' counts and shares take in part of that weight.", "These states are calculated without spin–orbit coupling, which would split Ir 5d."], "structure": {"cell": {"a": 4.248, "c": 20.109}, "sites": [["Ir", "3a", 0, 0, 0], ["Ir", "6c", 0, 0, 0.2567], ["Zn", "6c", 0, 0, 0.1315], ["Ga", "6c", 0, 0, 0.3881]], "relaxed_in": "r²SCAN", "starting_structure": "a calculated one from the Alexandria database"}, "values": {"filled_shells": {"Ir 5d": {"electrons_per_atom": 8.3, "centre_eV": -2.68, "lower_mark_eV": -5.6, "upper_mark_eV": -0.7}, "Zn 3d": {"electrons_per_atom": 10.0, "centre_eV": -7.04, "lower_mark_eV": -7.4, "upper_mark_eV": -6.3}, "Ga 4s": {"electrons_per_atom": 1.2, "centre_eV": -7.45, "lower_mark_eV": -9.9, "upper_mark_eV": -2.9}, "Ga 4p": {"electrons_per_atom": 2.3, "centre_eV": -4.33, "lower_mark_eV": -8.1, "upper_mark_eV": -1.1}}, "states_at_the_fermi_level_per_eV_per_atom": 0.42, "mean_states_per_eV_per_atom_in_ranges_from_the_fermi_level": {"−1.5 to 0 eV": 0.78, "−0.3 to 0 eV": 0.44, "0 to 0.3 eV": 0.35, "0 to 1.5 eV": 0.32}, "shares_at_the_fermi_level_percent": {"Ir 5d": 61, "Ga 4p": 15, "Ga 4s": 3, "Zn 3d": 1, "the rest": 19}, "states_at_the_fermi_level_per_eV_per_atom_of_its_element": {"Ir 5d": 0.59, "Zn 3d": 0.021, "Ga 4s": 0.041, "Ga 4p": 0.22}}, "ground_state": {"method": "r²SCAN", "program": "our DFT code", "energy_above_hull_meV_per_atom": 109, "magnetic_order": "none"}, "notes_on_the_results": {"notes": ["Within 1.5 eV of the Fermi level the density of states, per eV and atom and averaged over about 0.1 eV, is highest (1.15) at −0.90 eV. It stays above half of that from −2.58 to −0.43 eV, which reaches beyond those 1.5 eV. Within 1.5 eV of the Fermi level it is lowest (0.17) at the upper end of that range."]}, "run_times": {"this_property": ["Our DFT code, r²SCAN single point with density of states (7 atoms, 10×10×10 k-mesh, 18×18×18 k-mesh for the density of states): 14 s on 16 vCPUs (AMD EPYC)."]}}